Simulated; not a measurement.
{"formula": "AlF3", "space_group": "P4/mbm", "property": "large polarons", "method": {"name": "r²SCAN, by Fröhlich's model and Feynman's solution of it, from the band masses, the Born charges and the vibrations at Γ", "program": "dft", "known_error": "In our tests on six simple semiconductors and halides, the electrons' coupling lay within 20% of the value that follows from measurements in five (listed by Devreese, arXiv:cond-mat/0004497) and was half of it in CuCl (whose measured phonon we took from memory), and holes, edges of d or f bands and compounds of Pb, Bi or Po weren't tested."}, "notes": ["Masses are in electron masses, at the polar phonons' energy from each band edge, and α is the Fröhlich coupling. The model leaves out short-range forces, which can trap a carrier whatever its α.", "The remaining notes are on the crystal's structure and ground state.", "The gap of a halide in r²SCAN is typically 25 to 35% too narrow, by our tests."], "structure": {"cell": {"a": 11.488, "c": 3.597}, "sites": [["Al", "2c", 0, 0.5, 0.5], ["Al", "8j", 0.0759, 0.208, 0.5], ["F", "2d", 0, 0.5, 0], ["F", "4h", 0.2845, 0.7845, 0.5], ["F", "8i", 0.0773, 0.2085, 0], ["F", "8j", 0.0002, 0.3446, 0.5], ["F", "8j", 0.0671, 0.8588, 0.5]], "relaxed_in": "r²SCAN", "starting_structure": "a calculated one from the Materials Project"}, "values": {"electron_frohlich_coupling": 3.22, "electron_polaron_binding_meV": 268, "electron_polaron_mass_m_e": 1.2, "hole_frohlich_coupling": 10.5, "hole_polaron_binding_meV": null, "hole_polaron_mass_m_e": null, "mean_longitudinal_polar_phonon_meV": 79}, "ground_state": {"method": "r²SCAN", "program": "dft", "energy_above_hull_meV_per_atom": 15, "magnetic_order": "none"}, "notes_on_the_results": {"notes": ["ε∞ is 1.83 and ε₀ is 4.43, and 1/ε∞ − 1/ε₀, as a mean over directions, is 0.320. The longitudinal polar modes that screen most lie between 52 and 100 meV.", "Electrons, at Γ: the conductivity mass is 0.58, and α uses ⟨√m⟩² = 0.58. Summed over the polar modes, α is 3.22, and with a mean phonon of 79 meV the length √(ħ/2mω) is 9.1 Å. The polaron is bound by 268 meV, and its mass is 1.2.", "Holes, at Z: the conductivity mass is 4.2, and α uses ⟨√m⟩² = 6.1, over 2 bands. Summed over the polar modes, α is 10.49, and with a mean phonon of 79 meV the length √(ħ/2mω) is 2.8 Å. The polaron is bound by 1150 meV, and its mass is 1400. With the band's anisotropy, the coupling adds to the polaron's mass, to first order, as α = 17.43 would in a round band. The bands' mixing, which is left out, would make the polaron heavier. By direction and band, the masses run from about 1.5 to 81 or more, so one mass stands for them only roughly. The polaron's binding and mass count as no value, since so strongly coupled a carrier may well trap itself and hop, which a large polaron's model doesn't describe.", "Each band within 0.12 eV of an edge is calculated out to 0.4 Å⁻¹ from it, and interpolated smoothly between the calculated directions. The conductivity mass is from the carriers' mean squared speed in those bands, by Boltzmann's weights. Their kT is set to two fifths of the phonons' energy, so that a parabolic band's current would be carried at that energy.", "For the coupling and the range of masses, a band is taken as a parabola in each direction, which understates α and the polaron's mass where it flattens further out. Where it doesn't reach the phonons' energy, the parabola is fitted where it comes nearest to that, and is rough. In the coupling, a split-off band counts by its Boltzmann factor at 300 K, or is left out if it's over 0.04 eV away and flat in some direction. A polaron's mass is the conductivity mass times the factor that Feynman's whole solution gives for the ellipsoid that best fits its band.", "The remaining notes are on the crystal's structure and ground state.", "The crystal lies 15 meV per atom above another structure of this formula, a measured one (COD 1000467) in space group R-3c."]}, "run_times": {"this_property": ["r²SCAN DFPT Γ-point phonons, permittivity and Born charges with their ground state (40 atoms, 20 k-points, 20-point k-mesh for the density and further k-points of its own for the field's response): 45 s on 16 vCPUs (AMD EPYC).", "r²SCAN single point with band energies, 2 runs (40 atoms, 20 k-points, bands at 49 k-points): 13 to 14 s each on 16 vCPUs (AMD EPYC).", "Together these used 19 vCPU-minutes."]}}